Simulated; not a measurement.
{"material": "amorphous SiO₂/largely crystalline HfO₂ with an oxide layer of 75% Nb and 25% Mg", "family": "dipole layers between amorphous silica and largely crystalline hafnia", "design": {"dopant": "Mg", "codopant": "Nb", "share": 75}, "added_cations_1e14_per_cm2": {"Mg": 1.81, "Nb": 5.44}, "method": "Learned potentials made this structure. NEP89 quenched the two films, and PET-MAD relaxed them, and then, with every mass set to 25 u, melted the middle of the stack at 5000 K, held it at 3200 K for 4.5 ps, cooled it to 1400 K in 9 ps and then to 100 K, and relaxed it. r²SCAN at 500 eV (PAW, Γ point, dipole correction) then relaxed it for up to 12 steps, towards 0.12 eV/Å. Atoms tagged 0 stayed where the potentials put them, and those tagged 2 moved as one body. The undoped stacks' and crystalline oxides' values were calculated beforehand in the DFT code, with the same PAW files. A threshold shift is the vacuum step of a blank, which is the same stack with a layer of HfO₂, less this stack's.", "check_against_measurements": "This method missed its check: for six elements, differences between mean shifts were 0.32 V off, where 0.25 was allowed and predicting no change gives 0.44. That supports a large change's direction, and not its size. The other quantities are unchecked. No measured shift was compared for Nb.", "limits": "There is no silicon channel, gate metal or fixed charge, and the layer was put at the interface by hand. The potentials have no explicit long-range electrostatics. PET-MAD's energies favour large dipoles more than r²SCAN's do, so it probably exaggerates differences between layers. The slab's free faces can set its gap. The melt's height is fixed by an assumed volume for each oxide, which the added thickness mostly repeats.", "note": "This is one small glass. Its step scatters from glass to glass by 0.6 to 1.2 V, depending on the layer, so only the mean of many is a prediction. A state's shares are as the DFT code divides it among the atoms, and another division would give other shares.", "zero_of_the_shifts": "The blank only adds HfO₂ to HfO₂, which should shift nothing, yet its vacuum step lies 0.26 ± 0.05 V from that of the stack with no layer, for an unknown cause. So the zero of these shifts is unsure by about that much, and those from the blank were mostly more negative than the measured ones. This layer's mean shift is negative from the blank and positive from the stack with no layer, so the calculation doesn't show which way it moves a threshold.", "threshold_shift_of_all_cells_V": {"mean": -0.23, "standard_error": 0.07, "cells": 128, "mean_from_the_stack_with_no_layer": 0.035}, "r2SCAN": {"vacuum_step_hafnia_less_silica_eV": -1.653, "slab_gap_eV": 3.498, "highest_filled_state_shares": {"O": 0.95, "Si": 0.03, "Hf": 0.01, "Mg": 0.0, "Nb": 0.01}, "lowest_empty_state_shares": {"O": 0.32, "Si": 0.01, "Hf": 0.05, "Mg": 0.0, "Nb": 0.63}, "threshold_shift_V": 0.027, "largest_force_left_eV_per_angstrom": 0.051, "dopants": {"Mg": {"effective_coordination_number": 4.19, "oxygen_bond_angstrom": 2.04, "share_of_its_oxygens_on_Si": 0.33, "share_of_its_oxygens_on_Hf": 0.56}, "Nb": {"effective_coordination_number": 4.82, "oxygen_bond_angstrom": 1.924, "share_of_its_oxygens_on_Si": 0.3, "share_of_its_oxygens_on_Hf": 0.67}}, "Si_O_Si_bridges": 41, "oxygens_on_one_Si": 14, "O_O_bonds": 0}, "structure_from_the_learned_potentials": {"cell_angstrom": [10.5, 10.5, 29.0], "elements": "O O O Si O Si Si Si O O O O O O Si O Si Si O O O O O O Si O Si O O Si Si Si O Si O O O Si Si O O O O O O O O Si O O O Si O Si O O O O O O Si O Si O Si O Si O Si O Si O O O O O O O Hf O O O O O O Hf Hf Hf O Hf O Hf O O Hf O O O O O O O O O O Hf O O Hf O O O O Hf O Hf Hf O O O O Hf O Hf O O Hf O O O Hf Hf O O Hf Hf Hf Hf O Hf Hf O O Hf O Mg O O O Nb O Nb O O Nb Mg O O O O O O Nb O O Nb O Nb O", "tags": "1010001111111110011110001100010101011111001110111010111000000010011100001121121121221222111112221212112112221122111122222121122111112122222122211111111111111111111111111", "positions_angstrom": [[2.419, 5.859, 10.397], [4.009, 0.845, 5.604], [2.871, 8.721, 9.787], [4.506, 9.771, 5.719], [3.148, 3.468, 6.072], [2.521, 4.906, 6.668], [3.466, 4.865, 9.59], [9.131, 2.958, 9.117], [4.042, 9.755, 12.086], [7.366, 5.273, 13.269], [10.237, 0.284, 11.369], [8.447, 9.392, 12.732], [1.79, 1.826, 11.974], [3.501, 9.253, 14.724], [4.393, 0.145, 14.782], [4.399, 2.02, 7.964], [7.486, 9.611, 5.911], [4.139, 2.009, 9.576], [4.832, 5.869, 12.754], [3.402, 0.659, 10.002], [7.651, 0.647, 10.944], [7.993, 0.663, 5.77], [10.472, 0.589, 6.154], [8.596, 8.468, 5.496], [6.999, 2.128, 10.989], [4.63, 7.664, 11.03], [9.773, 7.464, 6.052], [3.448, 8.718, 5.008], [9.188, 4.302, 8.182], [4.039, 9.706, 10.45], [3.411, 1.947, 6.667], [6.413, 6.378, 12.6], [0.634, 7.739, 5.163], [2.532, 2.373, 13.29], [2.069, 1.305, 7.325], [2.204, 7.546, 12.172], [8.723, 9.522, 18.426], [8.795, 10.046, 11.254], [0.209, 1.827, 11.53], [7.83, 3.13, 10.035], [2.666, 6.396, 5.96], [0.243, 10.16, 8.55], [8.919, 9.008, 9.984], [3.206, 3.315, 9.928], [8.438, 3.512, 14.722], [9.349, 5.873, 5.98], [5.512, 9.749, 9.673], [2.09, 7.52, 10.537], [0.595, 7.713, 9.98], [8.902, 1.745, 8.048], [5.493, 2.136, 10.449], [9.834, 4.478, 6.693], [4.985, 5.244, 9.945], [7.173, 3.708, 13.726], [10.394, 2.627, 10.118], [1.863, 9.152, 6.848], [10.144, 7.732, 7.629], [6.03, 9.548, 5.138], [9.42, 3.087, 5.888], [0.948, 4.583, 6.842], [9.185, 1.55, 6.448], [3.348, 5.159, 8.025], [5.578, 6.737, 10.119], [7.209, 9.273, 7.474], [2.166, 7.961, 5.734], [4.342, 0.736, 16.318], [10.21, 8.667, 9.008], [2.82, 6.194, 14.463], [1.078, 0.036, 7.21], [4.611, 9.432, 7.317], [5.838, 8.989, 8.272], [5.655, 7.423, 8.66], [5.389, 6.149, 15.223], [0.645, 6.287, 18.179], [1.657, 4.278, 23.939], [6.13, 9.644, 18.602], [0.511, 7.776, 20.319], [4.096, 0.769, 23.989], [1.875, 9.406, 19.859], [6.775, 1.833, 18.085], [1.692, 2.532, 21.983], [5.557, 1.066, 20.352], [1.656, 0.778, 23.936], [6.908, 7.773, 23.94], [8.429, 7.732, 20.218], [5.533, 4.272, 22.466], [0.285, 4.275, 22.464], [8.202, 6.021, 23.564], [0.655, 4.238, 20.273], [5.025, 0.882, 18.467], [5.88, 7.921, 20.379], [1.784, 6.022, 19.812], [8.128, 0.619, 20.398], [4.098, 4.271, 23.99], [5.533, 0.77, 22.467], [9.346, 0.774, 23.992], [8.284, 10.342, 15.616], [1.694, 9.523, 21.982], [9.976, 2.491, 12.794], [9.349, 4.273, 23.99], [7.109, 2.681, 12.494], [3.484, 9.954, 18.749], [9.665, 2.526, 22.174], [3.63, 1.4, 14.023], [5.889, 10.275, 14.33], [8.2, 9.521, 23.565], [9.67, 9.526, 22.176], [4.417, 2.521, 22.176], [1.878, 5.948, 16.456], [5.727, 4.105, 20.059], [6.943, 6.024, 21.981], [9.668, 6.024, 22.17], [3.014, 5.195, 18.505], [2.634, 2.096, 16.408], [0.495, 4.618, 15.844], [7.408, 2.516, 19.914], [8.199, 2.523, 23.567], [4.418, 9.52, 22.174], [6.944, 9.518, 21.983], [6.908, 4.275, 23.937], [1.658, 7.772, 23.933], [2.046, 9.023, 16.395], [1.694, 6.02, 21.978], [4.049, 8.001, 13.023], [9.285, 2.18, 18.742], [4.418, 6.021, 22.174], [0.282, 0.777, 22.466], [0.811, 0.758, 20.231], [0.888, 9.1, 18.157], [3.902, 2.5, 18.111], [9.773, 7.799, 18.6], [4.649, 8.097, 18.631], [9.35, 7.771, 23.986], [1.63, 0.465, 16.245], [0.285, 7.772, 22.462], [5.536, 7.77, 22.467], [2.949, 6.02, 23.562], [2.948, 2.522, 23.565], [4.098, 7.77, 23.99], [7.217, 5.982, 19.866], [2.95, 9.52, 23.564], [6.942, 2.521, 21.984], [6.905, 0.772, 23.937], [4.828, 4.319, 18.225], [5.712, 3.546, 14.413], [2.046, 5.589, 12.65], [3.138, 3.859, 13.046], [6.903, 6.535, 11.049], [5.58, 6.265, 18.577], [7.533, 9.214, 14.418], [6.364, 4.64, 16.993], [6.74, 6.56, 16.612], [8.262, 4.34, 20.017], [6.197, 7.85, 13.292], [0.444, 2.491, 19.458], [8.379, 0.724, 17.415], [0.909, 7.609, 15.804], [0.247, 5.058, 13.12], [3.182, 7.555, 17.194], [1.501, 2.59, 14.574], [8.188, 6.569, 18.007], [1.361, 2.615, 17.927], [10.303, 3.784, 14.277], [5.76, 8.074, 16.853], [3.048, 7.671, 19.949], [7.443, 9.448, 19.975], [7.871, 7.546, 15.329], [4.317, 4.855, 14.517], [3.387, 4.174, 16.093]]}, "structure_after_r2SCAN": {"cell_angstrom": [10.5, 10.5, 29.0], "elements": "O O O Si O Si Si Si O O O O O O Si O Si Si O O O O O O Si O Si O O Si Si Si O Si O O O Si Si O O O O O O O O Si O O O Si O Si O O O O O O Si O Si O Si O Si O Si O Si O O O O O O O Hf O O O O O O Hf Hf Hf O Hf O Hf O O Hf O O O O O O O O O O Hf O O Hf O O O O Hf O Hf Hf O O O O Hf O Hf O O Hf O O O Hf Hf O O Hf Hf Hf Hf O Hf Hf O O Hf O Mg O O O Nb O Nb O O Nb Mg O O O O O O Nb O O Nb O Nb O", "tags": "1010001111111110011110001100010101011111001110111010111000000010011100001121121121221222111112221212112112221122111122222121122111112122222122211111111111111111111111111", "positions_angstrom": [[2.423, 5.878, 10.371], [4.009, 0.845, 5.604], [2.901, 8.722, 9.741], [4.506, 9.771, 5.719], [3.148, 3.468, 6.072], [2.521, 4.906, 6.668], [3.474, 4.87, 9.586], [9.117, 2.964, 9.104], [4.049, 9.759, 12.049], [7.411, 5.295, 13.261], [10.237, 0.308, 11.34], [8.468, 9.405, 12.692], [1.794, 1.851, 11.895], [3.489, 9.337, 14.624], [4.394, 0.218, 14.668], [4.399, 2.02, 7.964], [7.486, 9.611, 5.911], [4.128, 2.02, 9.569], [4.902, 5.861, 12.699], [3.388, 0.668, 9.98], [7.645, 0.665, 10.932], [7.993, 0.663, 5.77], [10.472, 0.589, 6.154], [8.596, 8.468, 5.496], [6.986, 2.14, 10.973], [4.641, 7.652, 11.019], [9.773, 7.464, 6.052], [3.448, 8.718, 5.008], [9.188, 4.302, 8.182], [4.043, 9.727, 10.417], [3.411, 1.947, 6.667], [6.472, 6.406, 12.57], [0.634, 7.739, 5.163], [2.537, 2.432, 13.186], [2.069, 1.305, 7.325], [2.213, 7.585, 12.125], [8.693, 9.634, 18.277], [8.797, 10.071, 11.219], [0.21, 1.85, 11.479], [7.812, 3.136, 10.013], [2.666, 6.396, 5.96], [0.243, 10.16, 8.55], [8.908, 9.016, 9.967], [3.198, 3.324, 9.919], [8.444, 3.487, 14.706], [9.349, 5.873, 5.98], [5.522, 9.764, 9.663], [2.101, 7.543, 10.495], [0.599, 7.732, 9.968], [8.902, 1.745, 8.048], [5.471, 2.139, 10.458], [9.834, 4.478, 6.693], [4.994, 5.238, 9.941], [7.19, 3.728, 13.707], [10.395, 2.654, 10.081], [1.863, 9.152, 6.848], [10.144, 7.732, 7.629], [6.03, 9.548, 5.138], [9.42, 3.087, 5.888], [0.948, 4.583, 6.842], [9.185, 1.55, 6.448], [3.348, 5.159, 8.025], [5.593, 6.73, 10.11], [7.209, 9.273, 7.474], [2.166, 7.961, 5.734], [4.317, 0.823, 16.2], [10.201, 8.673, 8.998], [2.825, 6.252, 14.348], [1.078, 0.036, 7.21], [4.611, 9.432, 7.317], [5.838, 8.989, 8.272], [5.655, 7.423, 8.66], [5.337, 6.231, 15.154], [0.62, 6.41, 18.028], [1.633, 4.4, 23.779], [6.106, 9.763, 18.433], [0.478, 7.898, 20.166], [4.072, 0.89, 23.828], [1.849, 9.526, 19.696], [6.762, 1.947, 17.933], [1.668, 2.653, 21.822], [5.548, 1.187, 20.206], [1.632, 0.899, 23.775], [6.885, 7.894, 23.779], [8.397, 7.857, 20.082], [5.51, 4.394, 22.305], [0.262, 4.396, 22.303], [8.178, 6.143, 23.403], [0.64, 4.369, 20.125], [5.01, 1.005, 18.328], [5.852, 8.048, 20.213], [1.749, 6.149, 19.651], [8.118, 0.736, 20.242], [4.075, 4.392, 23.829], [5.509, 0.892, 22.306], [9.323, 0.895, 23.831], [8.3, 10.408, 15.51], [1.67, 9.644, 21.821], [9.988, 2.543, 12.736], [9.326, 4.394, 23.829], [7.108, 2.713, 12.47], [3.472, 10.095, 18.65], [9.641, 2.647, 22.013], [3.656, 1.476, 13.893], [5.893, 10.341, 14.241], [8.176, 9.642, 23.404], [9.646, 9.648, 22.015], [4.393, 2.642, 22.016], [1.863, 6.025, 16.329], [5.708, 4.242, 19.902], [6.92, 6.145, 21.82], [9.644, 6.145, 22.01], [2.984, 5.331, 18.341], [2.612, 2.175, 16.291], [0.537, 4.624, 15.784], [7.392, 2.634, 19.759], [8.175, 2.644, 23.406], [4.395, 9.641, 22.013], [6.921, 9.639, 21.822], [6.884, 4.396, 23.776], [1.634, 7.893, 23.773], [1.978, 9.104, 16.212], [1.671, 6.141, 21.817], [4.057, 8.008, 12.986], [9.272, 2.315, 18.599], [4.395, 6.142, 22.013], [0.259, 0.898, 22.306], [0.768, 0.86, 20.093], [0.866, 9.203, 17.997], [3.896, 2.618, 17.993], [9.74, 7.918, 18.46], [4.622, 8.226, 18.45], [9.326, 7.892, 23.826], [1.6, 0.564, 16.101], [0.262, 7.894, 22.301], [5.513, 7.892, 22.306], [2.926, 6.142, 23.401], [2.925, 2.644, 23.404], [4.075, 7.892, 23.83], [7.186, 6.086, 19.703], [2.926, 9.641, 23.403], [6.918, 2.643, 21.823], [6.882, 0.893, 23.776], [4.799, 4.438, 18.058], [5.723, 3.589, 14.388], [1.97, 5.646, 12.587], [3.12, 3.927, 12.942], [6.938, 6.549, 11.015], [5.545, 6.394, 18.404], [7.528, 9.265, 14.346], [6.395, 4.741, 16.898], [6.731, 6.661, 16.482], [8.245, 4.462, 19.899], [6.221, 7.876, 13.247], [0.421, 2.606, 19.341], [8.362, 0.85, 17.269], [0.877, 7.66, 15.63], [0.178, 5.126, 13.085], [3.155, 7.703, 17.027], [1.51, 2.654, 14.464], [8.172, 6.668, 17.892], [1.374, 2.683, 17.839], [10.296, 3.819, 14.216], [5.775, 8.206, 16.673], [3.013, 7.789, 19.762], [7.41, 9.567, 19.818], [7.916, 7.597, 15.231], [4.324, 4.898, 14.4], [3.401, 4.25, 15.992]]}, "run_times": ["melt and quench of 2 cells with the learned potential PET-MAD, 64 runs (169 atoms): 3,470 to 7,090 s each on 4 vCPUs (AMD EPYC, Intel Xeon).", "r²SCAN relaxation, 128 runs (169 atoms): 114 to 1,054 s each on 16 vCPUs (AMD EPYC, Intel Xeon).", "HSE06 single point, 4 runs (169 atoms): 475 to 845 s each on 16 vCPUs (AMD EPYC, Intel Xeon)."]}